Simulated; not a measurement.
{"formula": "Pd3Ag2S", "space_group": "P4_132", "property": "electric field gradients and quadrupole couplings", "method": {"name": "r²SCAN", "program": "dft", "known_error": "In our tests on 74 crystals, 83 quadrupole couplings of various elements lay typically 10% from the measured ones, and within 25% four times in five, though small ones can be far off."}, "notes": ["The gradients are for atoms at rest. Vzz is the tensor's principal value of largest size. A coupling is the size of eQVzz/h, for the isotope's tabulated quadrupole moment Q (Stone, IAEA, INDC(NDS)-0833, 2021)."], "caution": "Some of these results are doubtful; see the notes after them.", "values": {"sites": {"Pd": {"Vzz_1e21_V_per_m2": null}, "Ag": {"Vzz_1e21_V_per_m2": -0.75, "asymmetry": 0.0}, "S": {"Vzz_1e21_V_per_m2": 1.55, "asymmetry": 0.0, "Vzz_axis": "along ⟨111⟩", "isotope": "33S", "quadrupole_coupling_size_MHz": 2.6, "highest_NQR_line_MHz": 1.3}}}, "structure": {"cell": {"a": 7.284}, "sites": [["Pd", "12d", 0.125, 0.1946, 0.4446], ["Ag", "8c", 0.0586, 0.0586, 0.0586], ["S", "4a", 0.375, 0.375, 0.375]], "relaxed_in": "r²SCAN", "starting_structure": "a calculated one from the Materials Cloud three-dimensional crystals database, as copied in the data set Massive Atomic Diversity"}, "ground_state": {"method": "r²SCAN", "program": "dft", "energy_above_hull_meV_per_atom": 0, "magnetic_order": "none"}, "notes_on_the_results": {"notes": ["In 10²¹ V/m², Vzz comes out as +2.08 (asymmetry 0.19) at Pd. That isn't given as a value, since it's what is left of large parts that cancel, on which our codes have disagreed.", "Among the atoms of S, Vzz lies along 4 different directions.", "By Löwdin's projections, S's p orbital along the axis of Vzz holds 1.45 electrons, and the two across it 1.52 each on average. These counts move charge from anions to cations, so they compare only between sites with like neighbours, and to about 0.03 electron. In our tests an imbalance of under 0.2 electron followed the gradient poorly.", "At Ag, a coarser mesh of k-points may change the gradient by up to a quarter, or by 0.04 × 10²¹ V/m² where it is small."]}, "run_times": {"this_property": ["r²SCAN single point with electric field gradients (24 atoms, 500 k-points): 20 s on 16 vCPUs (AMD EPYC).", "r²SCAN single point with electric field gradients (24 atoms, 256 k-points): 51 s on 4 vCPUs (AMD EPYC).", "r²SCAN single point (24 atoms, 256 k-points): 71 s on 4 vCPUs (AMD EPYC).", "Together these used 13 vCPU-minutes."]}}